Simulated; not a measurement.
{"formula": "Y2Os2Ge2B", "space_group": "C2/m", "property": "optical response and colour of a metal", "method": {"name": "r²SCAN", "program": "dft", "known_error": "In our tests on 21 metals, its reflectance near 633 nm missed the measured one by 4 percentage points in the median, but by 19 to 28 in copper, TiN and AuAl₂, and in an earlier test by 38 in VN."}, "notes": ["The spectrum is that of independent particles, without local fields or spin–orbit coupling. The free electrons' damping isn't calculated, but taken as 0.1 eV. The transitions between bands are smeared by 0.1 eV, and their lifetimes, which would smooth peaks and dips, are left out.", "A reflectance is a flat surface's at normal incidence, and the colour is that of its mirror reflection in daylight. They and ε are means over polarisations. The film is free-standing and has that mean ε, and the sunlight is AM1.5G. The sphere is far smaller than the wavelength, and a value for a range is a mean over photon energy. The dip is the lowest clear local minimum from 390 to 750 nm, and its place is only rough.", "The lowest plasmon is taken as the first energy at which ε₁ rises through zero with an ε₂ under 2, or under 5 if that zero is sharp. The strongest peak of energy loss can lie far higher. Over 8 eV ε₁ often grazes zero, so the plasmon can be many eV wide, and another zero could have counted. Its energy hasn't been tested against measurement."], "values": {"unscreened_plasma_energy_of_free_electrons_eV": 2.78, "least_unscreened_plasma_energy_over_polarisations_eV": 1.89, "polarisation_of_plasmon_and_onset": "in the direction in which the crystal conducts best", "lowest_plasmon_eV": 17.86, "interband_onset_eV": null, "reflectance_percent": {"450 nm": 45, "550 nm": 41, "633 nm": 39, "650 nm": 39}, "permittivity_at_633_nm": {"ε1": 9.2, "ε2": 12}, "dip_in_reflectance": {"wavelength_nm": 620, "reflectance_percent": 39}, "interband_ε2": {"0.5 eV": 21, "0.75 eV": 23, "1 eV": 15, "1.25 eV": 14, "1.5 eV": 15, "2 eV": 12, "3 eV": 14, "5 eV": 9.8}, "colour_CIELAB": {"L*": 70, "a*": -2, "b*": -4, "C*": 4}, "sunlight_absorbed_by_an_opaque_piece_percent": 55, "daylight_through_a_10_nm_film_percent": 31, "width_of_hyperbolic_range_eV": 0.0, "absorption_of_a_small_sphere_in_water_um2_per_um3": {"400 to 700 nm": 11, "700 to 1350 nm": 5.7}, "mean_interband_ε2_from_800_to_2500_nm": 18}, "structure": {"cell": {"a": 10.987, "b": 4.217, "c": 6.946, "beta": 128.52}, "sites": [["Y", "4i", 0.4365, 0, 0.1685], ["Os", "4i", 0.2097, 0, 0.3133], ["Ge", "4i", 0.1555, 0, 0.6103], ["B", "2a", 0, 0, 0]], "relaxed_in": "r²SCAN", "starting_structure": "a guess, made by putting other elements into another crystal's structure, and relaxing or resizing it with learned potentials"}, "ground_state": {"method": "r²SCAN", "program": "dft", "energy_above_hull_meV_per_atom": 0, "magnetic_order": "none"}, "notes_on_the_results": {"notes": ["The free electrons' plasma energy is 2.78 eV (3.3 along b, 2.9 nearly perpendicular to the bc plane and 1.9 at 6° from c). The plasmon is given for light polarised in the direction in which the crystal conducts best. That polarisation's ε₁ first rises through zero at 0.56 eV, but with an ε₂ of 23 that is too damped to count as a plasmon. The lowest zero that is sharp, or has little loss, is the plasmon at 17.86 eV.", "Up to 8 eV, the mean ε₂ of the transitions between bands has a local peak of 17 at 2.6 eV. For light polarised in the direction in which the crystal conducts best, the ε₂ of the transitions between bands is already over 1 at 0.3 eV, the lowest energy that is looked at, so no onset is given. A clear window, in which it stays under 1 just above the plasmon, is looked for only where the plasmon lies under 5 eV.", "At 633 nm, depending on the polarisation, the reflectance runs from 36 to 42%, a contrast of 6 points.", "The absorption of a small sphere of it in water has no strong, clear peak between 0.5 and 5 eV, but rises to 47 μm² per μm³ by 5 eV. The sphere's plasmon needs ε₁ near −3.5 and a small ε₂.", "From 5.96 eV to 7.53 eV, ε₁ is negative for one polarisation and positive for another, and that is the widest of several such stretches. But to count as hyperbolic it has to be larger in size than ε₂ in both, and no such range is 0.05 eV wide. Within that stretch it comes nearest at 6.96 eV, where ε is −2.0 + 8.8i at 59° from a and 0.59 + 7.3i at 20° from c."]}, "run_times": {"this_property": ["r²SCAN single point with independent-particle optics (7 atoms, 480 k-points, 240-point k-mesh for the optics, 101 bands, k·p interpolation between the k-points): 1.9 min on 4 vCPUs (Intel Xeon)."]}}